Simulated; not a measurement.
{"material": "amorphous SiO₂/largely crystalline HfO₂ with an oxide layer of 75% Be and 25% Mg", "family": "dipole layers between amorphous silica and largely crystalline hafnia", "design": {"dopant": "Be", "codopant": "Mg", "share": 25}, "added_cations_1e14_per_cm2": {"Be": 5.44, "Mg": 1.81}, "method": "Learned potentials made this structure. NEP89 quenched the two films, and PET-MAD relaxed them, and then, with every mass set to 25 u, melted the middle of the stack at 5000 K, held it at 3200 K for 4.5 ps, cooled it to 1400 K in 9 ps and then to 100 K, and relaxed it. r²SCAN at 500 eV (PAW, Γ point, dipole correction) then relaxed it for up to 12 steps, towards 0.12 eV/Å. Atoms tagged 0 stayed where the potentials put them, and those tagged 2 moved as one body. The undoped stacks' and crystalline oxides' values were calculated beforehand in the DFT code, with the same PAW files. A threshold shift is the vacuum step of a blank, which is the same stack with a layer of HfO₂, less this stack's.", "check_against_measurements": "This method missed its check: for six elements, differences between mean shifts were 0.32 V off, where 0.25 was allowed and predicting no change gives 0.44. That supports a large change's direction, and not its size. The other quantities are unchecked. No measured shift was compared for Be.", "limits": "There is no silicon channel, gate metal or fixed charge, and the layer was put at the interface by hand. The potentials have no explicit long-range electrostatics. PET-MAD's energies favour large dipoles more than r²SCAN's do, so it probably exaggerates differences between layers. The slab's free faces can set its gap. The melt's height is fixed by an assumed volume for each oxide, which the added thickness mostly repeats.", "note": "This is one small glass. Its step scatters from glass to glass by 0.6 to 1.2 V, depending on the layer, so only the mean of many is a prediction. A state's shares are as the DFT code divides it among the atoms, and another division would give other shares.", "zero_of_the_shifts": "The blank only adds HfO₂ to HfO₂, which should shift nothing, yet its vacuum step lies 0.26 ± 0.05 V from that of the stack with no layer, for an unknown cause. So the zero of these shifts is unsure by about that much, and those from the blank were mostly more negative than the measured ones.", "threshold_shift_of_all_cells_V": {"mean": 0.016, "standard_error": 0.08, "cells": 127, "mean_from_the_stack_with_no_layer": 0.277}, "r2SCAN": {"vacuum_step_hafnia_less_silica_eV": -2.14, "slab_gap_eV": 3.631, "highest_filled_state_shares": {"O": 0.95, "Si": 0.03, "Hf": 0.0, "Be": 0.0, "Mg": 0.02}, "lowest_empty_state_shares": {"O": 0.4, "Si": 0.0, "Hf": 0.6, "Be": 0.0, "Mg": 0.0}, "threshold_shift_V": 1.373, "largest_force_left_eV_per_angstrom": 0.116, "dopants": {"Be": {"effective_coordination_number": 3.21, "oxygen_bond_angstrom": 1.58, "share_of_its_oxygens_on_Si": 0.71, "share_of_its_oxygens_on_Hf": 0.41}, "Mg": {"effective_coordination_number": 3.82, "oxygen_bond_angstrom": 2.013, "share_of_its_oxygens_on_Si": 0.88, "share_of_its_oxygens_on_Hf": 0.25}}, "Si_O_Si_bridges": 39, "oxygens_on_one_Si": 18, "O_O_bonds": 0}, "structure_from_the_learned_potentials": {"cell_angstrom": [10.5, 10.5, 28.0], "elements": "O Si Si O O Si Si O O Si O O O O O O Si Si O O O O O Si O O O O O Si O O Si Si Si O O O O O Si O Si O O Si O Si O O O O O O Si Si Si O Si O Si O O O O O Si Si Si O O O O O Hf O O O O O Hf O Hf O Hf O O O O Hf O O O O O Hf O Hf Hf O Hf O O Hf Hf O O O O Hf O O Hf O O Hf Hf O Hf Hf O Hf Hf O O O Hf O O O O Hf O Hf O O Hf Hf O O O O O O Be O O Be O O O Be Be O Be Mg Mg O O Be", "tags": "1000100101101101111100110000111110100111001011001001100111001011001001112222122121212212112222211222212112121122122112121111112121122112221111111111111111111111", "positions_angstrom": [[0.217, 1.794, 10.435], [0.858, 0.258, 6.781], [0.683, 7.931, 6.433], [0.767, 7.976, 8.063], [0.845, 1.122, 14.614], [5.648, 7.048, 6.688], [1.409, 3.101, 6.846], [1.644, 3.768, 11.156], [6.904, 7.275, 5.636], [3.049, 0.819, 11.697], [2.351, 7.45, 14.173], [8.52, 2.298, 8.309], [4.641, 8.804, 15.13], [6.812, 0.071, 12.092], [2.857, 6.079, 8.153], [4.443, 0.059, 11.382], [1.945, 5.281, 11.626], [5.935, 9.785, 15.238], [8.34, 4.832, 12.24], [2.364, 8.595, 9.673], [10.346, 3.455, 6.588], [1.143, 9.414, 5.899], [3.089, 1.85, 12.989], [0.358, 9.609, 11.937], [4.306, 6.373, 6.032], [8.108, 4.556, 7.087], [7.948, 8.412, 7.72], [8.141, 2.042, 5.836], [7.939, 7.422, 11.876], [7.475, 2.504, 9.598], [8.23, 2.335, 10.977], [3.488, 5.395, 12.155], [4.702, 6.396, 11.666], [8.178, 8.204, 6.1], [5.925, 0.202, 10.713], [1.36, 10.481, 8.304], [1.685, 6.778, 5.905], [2.829, 1.657, 10.344], [6.298, 9.449, 9.728], [1.839, 10.28, 12.024], [8.206, 0.493, 6.389], [6.148, 6.028, 7.836], [9.909, 0.382, 14.328], [6.993, 0.261, 7.484], [1.478, 4.13, 15.046], [0.882, 7.06, 13.701], [1.627, 2.932, 8.433], [8.802, 3.104, 6.912], [10.4, 9.408, 10.38], [5.395, 8.51, 7.417], [6.852, 3.969, 9.338], [9.772, 0.102, 12.722], [4.235, 6.968, 10.216], [9.749, 0.4, 6.903], [2.838, 5.842, 6.559], [1.53, 2.557, 10.01], [7.672, 5.988, 11.267], [6.072, 5.615, 11.409], [6.639, 9.308, 8.152], [1.596, 1.596, 6.213], [8.626, 3.697, 13.34], [2.412, 4.269, 6.273], [4.898, 7.56, 12.799], [6.168, 1.515, 9.812], [9.667, 7.594, 5.91], [8.064, 9.692, 5.394], [2.787, 7.03, 9.506], [0.899, 9.18, 9.154], [7.376, 5.182, 8.404], [8.14, 5.976, 9.647], [7.21, 8.891, 14.717], [1.671, 6.252, 10.391], [4.761, 6.492, 20.794], [4.431, 8.241, 22.605], [3.282, 9.992, 22.179], [7.24, 4.742, 22.559], [6.309, 4.737, 18.918], [9.684, 8.245, 22.602], [7.282, 9.995, 20.6], [9.968, 9.466, 15.086], [0.618, 1.242, 21.073], [1.109, 4.756, 18.99], [5.875, 4.741, 21.081], [8.678, 9.491, 17.364], [3.285, 2.991, 22.177], [1.987, 4.747, 22.555], [3.393, 0.912, 15.523], [7.288, 6.486, 20.598], [3.244, 1.169, 18.334], [7.097, 10.093, 18.473], [4.758, 2.992, 20.786], [4.757, 9.995, 20.795], [10.01, 6.495, 20.789], [1.986, 1.242, 22.545], [9.683, 4.747, 22.606], [2.193, 9.936, 18.509], [1.235, 10.374, 16.808], [8.538, 6.492, 22.182], [5.873, 1.244, 21.084], [9.681, 1.238, 22.601], [8.537, 2.993, 22.187], [5.958, 1.337, 18.903], [2.033, 2.996, 20.593], [1.753, 2.87, 18.49], [3.178, 4.835, 15.877], [7.288, 2.992, 20.601], [3.374, 8.448, 17.941], [10.009, 2.996, 20.797], [8.635, 4.411, 17.822], [9.953, 0.896, 17.166], [10.003, 9.992, 20.784], [7.242, 8.242, 22.551], [10.249, 4.887, 16.243], [2.033, 9.989, 20.592], [2.037, 6.492, 20.593], [7.328, 3.0, 18.417], [7.672, 6.208, 18.396], [4.427, 1.246, 22.605], [4.89, 7.502, 16.875], [3.285, 6.491, 22.18], [6.586, 2.487, 16.576], [4.553, 1.882, 16.899], [2.107, 6.616, 18.468], [4.369, 6.354, 15.276], [6.093, 0.76, 14.528], [7.385, 2.591, 13.664], [0.624, 4.746, 21.078], [6.883, 6.99, 16.737], [1.99, 8.244, 22.549], [4.256, 3.178, 15.172], [0.968, 8.261, 18.968], [8.536, 9.991, 22.181], [7.239, 1.246, 22.56], [8.82, 8.036, 15.858], [6.289, 8.234, 18.906], [4.43, 4.738, 22.6], [0.622, 8.246, 21.074], [5.871, 8.243, 21.081], [9.366, 6.682, 17.294], [8.822, 1.21, 15.319], [3.365, 3.476, 17.467], [5.847, 10.15, 16.839], [0.704, 1.105, 18.971], [3.907, 5.989, 17.749], [6.8, 1.205, 13.147], [10.209, 6.782, 14.86], [0.932, 5.65, 12.828], [9.647, 2.183, 11.409], [1.514, 5.919, 16.728], [9.917, 2.818, 12.842], [8.503, 1.302, 18.456], [1.912, 0.503, 15.562], [3.736, 1.97, 14.375], [0.33, 8.202, 12.683], [7.288, 1.98, 15.195], [1.234, 2.87, 13.548], [6.728, 8.54, 12.721], [0.237, 2.818, 17.091], [9.001, 4.27, 14.828], [3.942, 7.536, 14.165]]}, "structure_after_r2SCAN": {"cell_angstrom": [10.5, 10.5, 28.0], "elements": "O Si Si O O Si Si O O Si O O O O O O Si Si O O O O O Si O O O O O Si O O Si Si Si O O O O O Si O Si O O Si O Si O O O O O O Si Si Si O Si O Si O O O O O Si Si Si O O O O O Hf O O O O O Hf O Hf O Hf O O O O Hf O O O O O Hf O Hf Hf O Hf O O Hf Hf O O O O Hf O O Hf O O Hf Hf O Hf Hf O Hf Hf O O O Hf O O O O Hf O Hf O O Hf Hf O O O O O O Be O O Be O O O Be Be O Be Mg Mg O O Be", "tags": "1000100101101101111100110000111110100111001011001001100111001011001001112222122121212212112222211222212112121122122112121111112121122112221111111111111111111111", "positions_angstrom": [[0.334, 1.743, 10.423], [0.858, 0.258, 6.781], [0.683, 7.931, 6.433], [0.767, 7.976, 8.063], [1.114, 1.047, 14.522], [5.648, 7.048, 6.688], [1.409, 3.101, 6.846], [1.844, 3.692, 11.138], [6.904, 7.275, 5.636], [3.164, 0.756, 11.596], [2.642, 7.528, 14.035], [8.52, 2.298, 8.309], [5.018, 8.741, 14.995], [6.963, 0.066, 12.044], [2.857, 6.079, 8.153], [4.557, -0.012, 11.362], [2.172, 5.212, 11.574], [6.313, 9.716, 15.123], [8.528, 4.84, 12.195], [2.37, 8.59, 9.679], [10.346, 3.455, 6.588], [1.143, 9.414, 5.899], [3.244, 1.826, 12.844], [0.481, 9.557, 11.894], [4.306, 6.373, 6.032], [8.108, 4.556, 7.087], [7.948, 8.412, 7.72], [8.141, 2.042, 5.836], [8.199, 7.42, 11.777], [7.508, 2.519, 9.601], [8.317, 2.35, 10.952], [3.732, 5.352, 12.038], [4.886, 6.416, 11.535], [8.178, 8.204, 6.1], [6.027, 0.186, 10.706], [1.36, 10.481, 8.304], [1.685, 6.778, 5.905], [2.93, 1.556, 10.223], [6.378, 9.423, 9.738], [1.951, 10.241, 11.966], [8.206, 0.493, 6.389], [6.148, 6.028, 7.836], [10.166, 0.328, 14.252], [6.993, 0.261, 7.484], [1.835, 4.001, 14.914], [1.19, 7.046, 13.607], [1.627, 2.932, 8.433], [8.802, 3.104, 6.912], [10.414, 9.402, 10.38], [5.395, 8.51, 7.417], [6.852, 3.969, 9.338], [9.906, 0.046, 12.682], [4.33, 7.002, 10.127], [9.749, 0.4, 6.903], [2.838, 5.842, 6.559], [1.64, 2.497, 9.976], [7.88, 5.99, 11.197], [6.272, 5.665, 11.3], [6.639, 9.308, 8.152], [1.596, 1.596, 6.213], [8.871, 3.704, 13.278], [2.412, 4.269, 6.273], [5.12, 7.586, 12.648], [6.218, 1.518, 9.832], [9.667, 7.594, 5.91], [8.064, 9.692, 5.394], [2.845, 7.043, 9.485], [0.899, 9.18, 9.154], [7.376, 5.182, 8.404], [8.278, 5.924, 9.572], [7.579, 8.842, 14.581], [1.8, 6.212, 10.398], [5.313, 6.32, 20.621], [4.983, 8.07, 22.432], [3.834, 9.82, 22.006], [7.792, 4.57, 22.386], [6.778, 4.583, 18.771], [10.236, 8.073, 22.429], [7.834, 9.824, 20.427], [10.294, 9.432, 15.027], [1.17, 1.07, 20.9], [1.621, 4.592, 18.819], [6.427, 4.569, 20.908], [9.14, 9.339, 17.265], [3.837, 2.82, 22.004], [2.539, 4.576, 22.382], [3.719, 0.821, 15.28], [7.84, 6.314, 20.425], [3.734, 1.012, 18.097], [7.57, 9.957, 18.326], [5.31, 2.82, 20.613], [5.309, 9.823, 20.622], [10.562, 6.324, 20.616], [2.538, 1.07, 22.372], [10.235, 4.576, 22.433], [2.694, 9.774, 18.31], [1.705, 10.183, 16.626], [9.09, 6.32, 22.009], [6.425, 1.072, 20.911], [10.233, 1.066, 22.428], [9.089, 2.821, 22.014], [6.475, 1.18, 18.789], [2.585, 2.824, 20.42], [2.225, 2.706, 18.306], [3.564, 4.712, 15.666], [7.84, 2.821, 20.428], [3.883, 8.278, 17.779], [10.561, 2.824, 20.624], [9.096, 4.271, 17.665], [10.427, 0.723, 17.005], [10.555, 9.82, 20.611], [7.794, 8.07, 22.378], [10.648, 4.766, 16.146], [2.585, 9.817, 20.419], [2.589, 6.32, 20.42], [7.797, 2.856, 18.258], [8.081, 6.096, 18.236], [4.979, 1.075, 22.432], [5.32, 7.342, 16.63], [3.837, 6.319, 22.007], [6.953, 2.433, 16.455], [4.958, 1.762, 16.621], [2.614, 6.459, 18.293], [4.676, 6.284, 15.027], [6.411, 0.722, 14.479], [7.655, 2.586, 13.619], [1.176, 4.574, 20.905], [7.307, 6.842, 16.516], [2.542, 8.072, 22.376], [4.63, 3.088, 14.917], [1.488, 8.101, 18.8], [9.088, 9.82, 22.008], [7.791, 1.074, 22.387], [9.181, 7.917, 15.742], [6.834, 8.037, 18.742], [4.982, 4.566, 22.427], [1.174, 8.074, 20.901], [6.423, 8.072, 20.908], [9.766, 6.581, 17.205], [9.123, 1.16, 15.249], [3.779, 3.334, 17.236], [6.278, 10.037, 16.724], [1.201, 0.918, 18.794], [4.382, 5.809, 17.503], [7.06, 1.216, 13.081], [10.578, 6.729, 14.797], [1.232, 5.593, 12.824], [9.748, 2.171, 11.34], [1.93, 5.81, 16.577], [10.117, 2.797, 12.745], [8.974, 1.164, 18.278], [2.261, 0.351, 15.347], [3.977, 1.914, 14.176], [0.52, 8.133, 12.601], [7.662, 1.934, 15.112], [1.459, 2.809, 13.394], [6.976, 8.524, 12.604], [0.692, 2.663, 16.953], [9.328, 4.256, 14.749], [4.224, 7.543, 14.012]]}, "run_times": ["melt and quench of 2 cells with the learned potential PET-MAD, 64 runs (160 atoms): 1,995 to 9,053 s each on 4 vCPUs (AMD EPYC, Intel Xeon).", "r²SCAN relaxation, 128 runs (160 atoms): 138 to 1,126 s each on 16 vCPUs (AMD EPYC, Intel Xeon).", "HSE06 single point, 4 runs (160 atoms): 583 to 738 s each on 16 vCPUs (Intel Xeon)."]}